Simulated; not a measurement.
{"formula": "MnB2", "space_group": "P6/mmm", "property": "sound speeds, the Debye temperature, and rough estimates of the thermal conductivity", "method": {"name": "Christoffel's equation for sound, starting from the crystal as relaxed in r²SCAN", "program": "VASP 6.6.1", "run_in": "r²SCAN", "by_quantity": ["Debye temperature, longitudinal speed of sound, transverse speed of sound: r²SCAN, from the elastic constants"], "in_general": "The elastic constants, from strained cells in the ground state's own method, give the speeds and the Debye temperature. Cahill's model gives the conductivity of a glass, and Slack's formula a rough one for the crystal, with no scattering calculated and the anharmonicity guessed from Poisson's ratio. In our test on 51 measured crystals, with r²SCAN's elastic constants, Slack's was typically off by a factor of 2.6, either way. The ground state's own program gives the stresses. Our own scripts fit the elastic constants to them, and apply the published formulas."}, "structure": {"cell": {"a": 3.006, "c": 3.025}, "sites": [["Mn", "1a", 0, 0, 0], ["B", "2d", "1/3", "2/3", 0.5]], "relaxed_in": "r²SCAN", "starting_structure": "a measured one from the Crystallography Open Database"}, "values": {"longitudinal_sound_speed_of_a_polycrystal_in_km/s": 8.8, "shear_sound_speed_of_a_polycrystal_in_km/s": 5.55, "Debye_mean_of_the_sound_speeds_in_km/s": 6.02, "highest_sound_speed_in_any_direction_in_km/s": 10.13, "lowest_sound_speed_in_any_direction_in_km/s": 4.82, "acoustic_impedance_of_a_polycrystal_in_MRayl": 47.3, "Debye_temperature_from_the_elastic_constants_in_K": 900, "least_lattice_thermal_conductivity_at_300_K_by_Cahill's_model_in_W/(m_K)": 1.81, "lattice_thermal_conductivity_at_300_K_by_Slack's_formula_in_W/(m_K)": null}, "notes_on_the_results": {"notes": ["Sound, from the elastic constants by VASP's r²SCAN: in a polycrystal 8.80 km/s lengthwise and 5.55 in shear, from a bulk modulus of 196 GPa, a shear modulus of 165 GPa and a density of 5.37 g/cm³. Its acoustic impedance is 47.3 MRayl.", "The three waves' speeds in km/s are 10.13, 6.39 and 4.82 along a; 7.48, 4.82 and 4.82 along c. Over all directions they range from 4.82 to 10.13.", "Debye temperature: 900 K, from a mean speed of 6.02 km/s, which is over the single crystal's directions and weights the slowest waves most.", "Cahill's model gives 1.81 W/(m K) at 300 K for the conductivity that its lattice would have as a glass, which is roughly the least that it could have.", "In r²SCAN it is a metal, whose electrons carry and scatter heat, so Slack's estimate is left out."]}, "run_times": {"this_calculation": ["The learned potential PET-OMat, finite-difference Hessian to precondition DFT's relaxation, 5 runs (6 atoms): 1 to 9 s each on 4 vCPUs (AMD EPYC), summing to 21 s.", "VASP, r²SCAN relaxation in a fixed cell for the elastic constants, 3 runs (6 atoms, 5,324 k-points, spin-polarised, 1 step): 2.3 to 3.7 min each on 16 vCPUs, summing to 9.5 min.", "VASP, r²SCAN relaxation in a fixed cell for the elastic constants, 2 runs (6 atoms, 5,324 k-points, spin-polarised, 3 steps): 20 to 22 min each on 32 vCPUs (AMD EPYC).", "Together these used 25 vCPU-hours."]}}